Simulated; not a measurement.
{"formula": "C5H15Cl2NPW", "space_group": "P-1", "property": "orbital make-up of the electronic states", "method": {"name": "r²SCAN+rVV10, with Löwdin's projections of the states", "program": "our DFT code", "known_error": "In our tests on 61 crystals, our DFT code and VASP agreed within 0.05 eV on a centre and 1 point on a share nine times in ten, but another choice of orbitals often changes a share by 10 to 60% of itself, and typically moves a centre by 0.1 eV, or by 0.3 for an early metal's d and 0.7 for a metal's p."}, "notes": ["Our DFT code projects the states on free atoms' orbitals, made orthogonal by Löwdin's method, and our own script averages over energy, so counts and shares are approximate.", "A shell's centre is the mean energy of the middle 80% of its filled states, over all its element's atoms, and its marks are the means around their 10% and 90% points. Its count includes its share of the bonds, so a formally empty shell has one too.", "What a shell has below the lowest energy that is counted, as in the 2s bands of N, O and F, is left out, so its count can be short.", "Energies are from the valence-band top, and states are counted down to −12 eV. A shell may have gaps between its marks, so its centre is a mean and needn't be a level. Weight in a distant band can pull a mark far out, and the centre too.", "The shares of the highest filled and the lowest empty state are means over any states that are degenerate with them. Those within 0.3 eV can differ, since a flatter band nearby can outweigh that state.", "The rest of the states lies in shells that aren't named, such as most elements' outer s, or in no orbital, as between the atoms. Most metals' empty p shells aren't projected on, so their neighbours' counts and shares take in part of that weight.", "These states are calculated without spin–orbit coupling, which would split W 5d.", "The remaining notes are on the crystal's structure and ground state.", "In a crystal of molecules, the gap in r²SCAN+rVV10 was typically 35 to 45% narrower than by G₀W₀ in our tests."], "values": {"filled_shells": {"N 2p": {"electrons_per_atom": 3.9, "centre_eV": -4.64, "lower_mark_eV": -8.5, "upper_mark_eV": -1.1}, "H 1s": {"electrons_per_atom": 0.6, "centre_eV": -5.45, "lower_mark_eV": -8.9, "upper_mark_eV": -3.4}, "W 5d": {"electrons_per_atom": 4.4, "centre_eV": -1.9, "lower_mark_eV": -5.1, "upper_mark_eV": -0.1}, "C 2p": {"electrons_per_atom": 3.3, "centre_eV": -5.29, "lower_mark_eV": -7.5, "upper_mark_eV": -3.4}, "P 3p": {"electrons_per_atom": 2.4, "centre_eV": -4.2, "lower_mark_eV": -6.6, "upper_mark_eV": -1.9}, "Cl 3p": {"electrons_per_atom": 5.5, "centre_eV": -2.75, "lower_mark_eV": -4.3, "upper_mark_eV": -1.4}}, "shares_within_0.3_eV_of_the_valence_band_top_percent": {"W 5d": 74, "Cl 3p": 17, "H 1s": 3, "C 2p": 2, "N 2p": 2, "the rest": 3}, "shares_within_0.3_eV_of_the_conduction_band_bottom_percent": {"W 5d": 57, "N 2p": 26, "Cl 3p": 7, "C 2p": 2, "H 1s": 2, "P 3p": 1, "the rest": 5}, "shares_of_the_highest_filled_state_percent": {"W 5d": 71, "Cl 3p": 19, "N 2p": 2, "C 2p": 2, "H 1s": 2, "the rest": 3}, "shares_of_the_lowest_empty_state_percent": {"W 5d": 57, "N 2p": 25, "Cl 3p": 7, "C 2p": 3, "H 1s": 3, "P 3p": 1, "the rest": 6}}, "structure": {"cell": {"a": 7.284, "b": 8.831, "c": 9.176, "alpha": 105.78, "beta": 108.31, "gamma": 94.75}, "sites": [["N", "2i", 0.2021, 0.2995, 0.4907], ["H", "2i", 0.0634, 0.2843, -0.0104], ["H", "2i", 0.0804, 0.0597, 0.4373], ["H", "2i", 0.1022, 0.985, 0.8661], ["H", "2i", 0.1804, 0.4444, 0.174], ["H", "2i", 0.2038, 0.2462, 0.1701], ["H", "2i", 0.2444, 0.9512, 0.0478], ["H", "2i", 0.2523, 0.4856, 0.9], ["H", "2i", 0.2746, 0.089, 0.3663], ["H", "2i", 0.3312, 0.3719, 0.5136], ["H", "2i", 0.3016, 0.6586, 0.0717], ["H", "2i", 0.3223, 0.161, 0.7233], ["H", "2i", 0.343, 0.9453, 0.8916], ["H", "2i", 0.3809, -0.0105, 0.604], ["H", "2i", 0.4359, 0.6509, 0.9376], ["H", "2i", 0.5156, 0.1827, 0.6466], ["W", "2i", 0.0463, 0.6355, 0.5289], ["C", "2i", 0.1046, 0.3202, 0.1209], ["C", "2i", 0.2099, 0.9171, 0.9169], ["C", "2i", 0.2243, 0.1331, 0.4685], ["C", "2i", 0.2936, 0.6156, 0.9461], ["C", "2i", 0.37, 0.1153, 0.6206], ["P", "2i", 0.1121, 0.7028, 0.8249], ["Cl", "2i", 0.0823, 0.7186, 0.3093], ["Cl", "2i", 0.4043, 0.6751, 0.6309]], "relaxed_in": "r²SCAN+rVV10", "starting_structure": "a measured one from the Crystallography Open Database"}, "ground_state": {"method": "r²SCAN+rVV10", "program": "our DFT code", "energy_above_hull_meV_per_atom": 82, "magnetic_order": "none"}, "run_times": {"this_property": ["Our DFT code, r²SCAN+rVV10 single point with density of states (50 atoms, 36 k-points, 392-point k-mesh for the density of states): 95 s on 16 vCPUs (AMD EPYC)."]}}